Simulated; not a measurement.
{"formula": "CsNiScBr6", "space_group": "P312", "property": "band gap", "method": {"name": "HSE06, without phonons or spin–orbit coupling", "program": "dft", "known_error": "In our tests on 44 magnetic insulators of 3d metals, HSE06 missed the measured gap, mostly an edge of absorption, by 0.7 eV on average, and was usually too wide."}, "notes": ["The least direct gap is taken within one spin.", "HSE06's band edges were sought on its k-mesh, at points where the ground state's bands lie at or near their edges, and where its own levels pointed to a narrower gap. So a place that symmetry doesn't fix is usually taken from those bands, and is only rough.", "Excitations within a partly filled d shell can absorb light far below this gap.", "Coordinates of k are in the reciprocal axes of the conventional cell.", "The remaining notes are on the crystal's structure and ground state.", "r²SCAN+U+rVV10 can choose the wrong magnetic order, or give one to a crystal that really has none."], "caution": "The crystal's structure or ground state is in some doubt; see the notes after the results.", "values": {"band_gap_eV": 3.78, "gap_type": "between opposite spins", "valence_top_at": "near k = (0, 0, 0.13)", "conduction_bottom_at": "near k = (0.67, −0.33, 0.2)", "least_direct_gap_eV": 4.01, "least_direct_gap_at": "M", "sizes_of_the_largest_moments_within_atomic_spheres_μB": {"Ni": 1.66}}, "structure": {"cell": {"a": 6.691, "c": 8.179}, "sites": [["Cs", "1a", 0, 0, 0], ["Ni", "1d", "1/3", "2/3", 0.5], ["Sc", "1f", "2/3", "1/3", 0.5], ["Br", "6l", 0.0088, 0.3679, 0.6824]], "relaxed_in": "r²SCAN+U+rVV10 (U = 2.4 eV on Ni)", "starting_structure": "a calculated one from the Alexandria database"}, "ground_state": {"method": "r²SCAN+U+rVV10", "program": "dft", "energy_above_hull_meV_per_atom": 66, "band_gap_eV": 2.86, "magnetic_order": "ferromagnetic", "kind_of_order_is_decided_in_this_method": false}, "notes_on_the_results": {"notes": ["The valence top is in the majority spin, and the conduction bottom in the other.", "The remaining notes are on the crystal's structure and ground state.", "The magnetic order is undecided, since the lowest states are too close to rank with confidence."]}, "run_times": {"this_property": ["HSE06 single point with band energies (9 atoms, 3×3×3 k-mesh, bands at 8 k-points, spin-polarised): 55 s on 16 vCPUs (Intel Xeon)."]}}